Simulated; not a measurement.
{"formula": "KAg2SnF8", "space_group": "P2/m", "property": "magnetic ground state among collinear orders", "method": {"name": "r²SCAN", "program": "dft", "known_error": "On insulators without a U in our tests, it told rightly whether a magnet has a net moment or is an antiferromagnet in 124 of 135, missed measured ordered moments by 0.4 μB on average, and gave an order to 9 of 22 that really have none. Its competing phases and elements may have used any of our builds. Put on one zero, their energies agreed within 0.13 meV per atom in nine of ten, but about one magnetic run in fifty ended in another state."}, "notes": ["The moments are spins alone, and a site's is that within a sphere whose radius is about 0.4 of its atom's shortest bond.", "A label such as F1 counts that element's sites, in the structure's order.", "The values with spin–orbit coupling rest on a further run, with no atom moved and the spins started along c. All the others leave it out."], "caution": "Some of these results are doubtful; see the notes after them.", "structure": {"cell": {"a": 4.713, "b": 7.443, "c": 5.321, "beta": 96.01}, "sites": [["K", "1a", 0, 0, 0], ["Ag", "2l", 0.5, 0.2415, 0.5], ["Sn", "1b", 0, 0.5, 0], ["F", "2m", 0.4946, 0, 0.2658], ["F", "2n", 0.3607, 0.5, 0.2376], ["F", "4o", 0.1295, 0.3083, 0.7849]], "relaxed_in": "r²SCAN", "starting_structure": "a calculated one from the Alexandria database"}, "values": {"magnetic_order": "antiferromagnetic", "kind_of_order_is_decided_in_this_method": true, "net_moment_μB_per_formula_unit": 0.0, "site_moments_μB": {"Ag": [0.29, -0.29], "F1": [0.16, -0.16]}, "with_spin_orbit": {"sizes_of_spin_moments_μB": {"Ag": 0.28, "F": {"from": 0.0, "to": 0.16}}}, "without_it_on_the_same_k_points": {"sizes_of_spin_moments_μB": {"Ag": 0.29, "F": {"from": 0.0, "to": 0.16}}}, "list_of_orders": [{"order": "the ground state's order (spins opposed in none of the Ag–Ag pairs at 3.59 Å, all at 3.85 Å, none at 4.71 Å and all at 5.32 Å)", "energy_meV_per_magnetic_atom": -1.7}, {"order": "spins opposed in none of the Ag–Ag pairs at 3.59 Å, all at 3.85 Å, all at 4.71 Å and all at 5.32 Å", "energy_meV_per_magnetic_atom": -1.6}, {"order": "spins opposed in none of the Ag–Ag pairs at 3.59 Å, all at 3.85 Å, half at 4.71 Å and half at 5.32 Å", "energy_meV_per_magnetic_atom": -1.6}, {"order": "spins opposed in none of the Ag–Ag pairs at 3.59 Å, all at 3.85 Å, none at 4.71 Å and none at 5.32 Å", "energy_meV_per_magnetic_atom": -1.5}, {"order": "parallel spins", "energy_meV_per_magnetic_atom": 0}, {"order": "spins opposed in all of the Ag–Ag pairs at 3.59 Å, none at 3.85 Å, all at 4.71 Å and all at 5.32 Å", "energy_meV_per_magnetic_atom": 75}]}, "ground_state": {"method": "r²SCAN", "program": "dft", "energy_above_hull_meV_per_atom": 54}, "notes_on_the_results": {"notes": ["By their coarse meshes of k-points, the list's energies can be several meV off.", "Spins are parallel out to 3.59 Å, and opposed in all of the Ag–Ag pairs at 3.85 Å and in none at 4.71 Å. The spins form (011) layers 2.2 Å apart, two up and two down.", "This is the lowest state found from 19 collinear starts. The list's distances and energies, per Ag, are from rougher runs with fewer k-points, on the structure relaxed from parallel spins. With the full k-points, and relaxed only where that promised a gain, this state lies 1.7 meV per Ag below parallel spins. Relaxing this order promised next to no gain, so its structure is the one to which the parallel start relaxed. The list leaves out further states, from −1.5 up.", "Where a spin is spread over several atoms, as here, the gap in r²SCAN was typically about half of HSE06's in our tests."]}}